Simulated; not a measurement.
{"formula": "LaMgSn", "space_group": "P6_3/mmc", "property": "relaxed structure and formation energy", "method": {"name": "r²SCAN", "program": "dft", "known_error": "On alloys and other crystals with few anions or none in our tests, it missed measured formation enthalpies by 0.05 eV per atom and volumes by 1.5% on average. Its competing phases and elements may have used any of our builds. Put on one zero, their energies agreed within 0.13 meV per atom in nine of ten, but about one magnetic run in fifty ended in another state."}, "notes": ["A learned potential took the relaxation's first steps, and DFT finished it. No distortion of lower symmetry was looked for, except any that an order of spins or orbitals brings, so the crystal may be unstable against one.", "The values with spin–orbit coupling rest on a further run, with no atom moved. All the others leave it out.", "The hull is built from a list of measured and predicted phases of these elements, in the same method. Most of those were relaxed by a learned potential and then loosely by DFT, which in a few left the potential's cell as it was.", "The states at the Fermi level are averaged over about 0.1 eV.", "A label such as La1 counts that element's sites, in the structure's order.", "The formation energy is relative to double hcp La, hcp Mg and grey Sn.", "r²SCAN puts grey tin, the reference for Sn, about 0.1 eV per atom too far below white tin, the metal (against the real difference in Mehl et al., arXiv:2010.07168). So a metal's formation energy can be about 0.1 eV too high for each Sn atom, as our fit to measured intermetallics also finds, with a wide scatter. That changes its energy above the hull only where elemental Sn is a competing phase."], "values": {"formation_energy_eV_per_atom": -0.687, "energy_above_hull_meV_per_atom": 19, "cohesive_energy_eV_per_atom": 3.65, "band_gap_eV": 0.0, "states_at_fermi_level_per_eV_per_atom": 0.22, "unenhanced_sommerfeld_coefficient_mJ_per_K2_per_mol_of_atoms": 0.52, "density_g_per_cm3": 5.43, "volume_Å3_per_atom": 28.75, "magnetic_order": "none", "formation_energy_with_spin_orbit_eV_per_atom": -0.69, "band_gap_with_spin_orbit_eV": 0.0, "states_at_fermi_level_with_spin_orbit_per_eV_per_atom": 0.22, "dimensions_of_bonding": 3, "is_polar": false, "nearest_neighbours_Å": {"Mg–Sn": 2.84, "La–Mg": 3.31, "La–Sn": 3.4}, "neighbours": {"La1": "6 Sn at 3.40 Å and 6 Mg at 3.74 Å", "La2": "6 Mg at 3.31 Å and 6 Sn at 3.63 Å", "Mg": "3 Sn at 2.84 Å, 6 La (3 at 3.31 and 3 at 3.74 Å) and 1 Mg at 3.54 Å", "Sn": "3 Mg at 2.84 Å and 6 La (3 at 3.40 and 3 at 3.63 Å)"}, "lowest_mixture_of_other_formulas": [{"formula": "La2MgSn2", "space_group": "P4/mbm", "share_of_atoms": 0.714, "formation_energy_eV_per_atom": -0.797, "structure_is_by_analogy": true}, {"formula": "La2Mg17", "space_group": "P6_3/mmc", "share_of_atoms": 0.151, "formation_energy_eV_per_atom": -0.093, "structure_is_from": "the Materials Project"}, {"formula": "La4Mg7Sn6", "space_group": "C2/m", "share_of_atoms": 0.135, "formation_energy_eV_per_atom": -0.622, "structure_is_by_analogy": true}], "energy_above_that_mixture_meV_per_atom": -20}, "structure": {"cell": {"a": 4.833, "c": 17.053}, "sites": [["La", "2a", 0, 0, 0], ["La", "2b", 0, 0, 0.25], ["Mg", "4f", "1/3", "2/3", 0.1461], ["Sn", "4f", "1/3", "2/3", 0.6142]], "relaxed_in": "r²SCAN", "before_relaxation": {"source": "a calculated one from the Alexandria database", "space_group": "P6_3/mmc", "cell": {"a": 4.893, "c": 16.462}, "sites": [["La", "2a", 0, 0, 0], ["La", "2b", 0, 0, 0.25], ["Mg", "4f", "1/3", "2/3", 0.1442], ["Sn", "4f", "1/3", "2/3", 0.6135]]}}, "notes_on_the_results": {"notes": ["The crystal lies 19 meV per atom above another structure of this formula, one built by analogy with a form of PrMgSn, in space group I4/mmm. That structure has a formation energy of −0.706 eV per atom and 29.0 Å³ per atom, and is listed with 6 atoms in its primitive cell. On its own mesh of k-points, that structure's gap is zero in r²SCAN.", "The relaxed crystal is itself among the listed phases, one built by analogy with a form of LaZnSn.", "No lower state came from starting with parallel spins.", "Its electrons could fill whole bands, but these overlap the next by at least 0.71 eV."]}, "run_times": {"relaxation_and_ground_state": ["The learned potential PET-MAD, first guess at the structure, which DFT may not use (12 atoms): 14 s on 4 vCPUs (Intel Xeon).", "r²SCAN single point, 5 runs (12 atoms): from 9 s (128 k-points, light settings) to 24 s (128 k-points, spin-polarised, light settings) on 4 vCPUs (Intel Xeon), summing to 89 s.", "r²SCAN relaxation (12 atoms, 192 k-points, 6 steps): 6 s on 16 vCPUs (AMD EPYC).", "r²SCAN single point with band energies, 2 runs (12 atoms, 192 k-points): 15 s (bands at 206 k-points) and 35 s (bands at 78 k-points) on 16 vCPUs (Intel Xeon).", "r²SCAN single point with band energies, 2 runs (12 atoms, 192 k-points): 22 s (bands at 26 k-points) and 28 s (bands at 21 k-points) on 4 vCPUs (Intel Xeon).", "r²SCAN single point with density of states (12 atoms, 72 k-points, 576-point k-mesh for the density of states): 21 s on 4 vCPUs (Intel Xeon).", "r²SCAN+SOC single point with density of states (12 atoms, 72 k-points, 576-point k-mesh for the density of states): 31 s on 16 vCPUs (Intel Xeon).", "Together these used 35 vCPU-minutes."]}}